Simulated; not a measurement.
{"formula": "Mg2Mn3ScS8", "space_group": "C2/m", "property": "relaxed structure and formation energy", "method": {"name": "r²SCAN", "program": "dft", "known_error": "On magnetic metals in our tests, it missed measured formation enthalpies by 0.08 eV per atom and volumes by 2% on average. Its competing phases and elements may have used any of our builds. Put on one zero, their energies agreed within 0.13 meV per atom in nine of ten, but about one magnetic run in fifty ended in another state."}, "notes": ["A learned potential took the relaxation's first steps, and DFT finished it. No distortion of lower symmetry was looked for, except any that an order of spins or orbitals brings, so the crystal may be unstable against one.", "The hull is built from a list of measured and predicted phases of these elements, in the same method. Most of those were relaxed by a learned potential and then loosely by DFT, which in a few left the potential's cell as it was.", "In our tests the cohesive energies of 22 transition metals missed by 0.4 eV per atom on average, and a compound carries its elements' errors in proportion.", "A label such as Mn1 counts that element's sites, in the structure's order.", "r²SCAN can give a metal moments that are too large, or that the real one lacks, and can choose the wrong order."], "caution": "Some of these results are doubtful; see the notes after them.", "structure": {"cell": {"a": 12.43, "b": 7.504, "c": 7.506, "beta": 127.13}, "sites": [["Mg", "4i", 0.376, 0, 0.6318], ["Mn", "2a", 0, 0, 0], ["Mn", "4e", 0.25, 0.25, 0], ["Sc", "2c", 0, 0, 0.5], ["S", "4i", 0.2367, 0, 0.2243], ["S", "4i", 0.2551, 0, 0.7937], ["S", "8j", 0.0114, 0.2298, 0.7651]], "relaxed_in": "r²SCAN", "before_relaxation": {"source": "a calculated one from the Alexandria database", "space_group": "R-3m", "cell": {"a": 7.349, "c": 18.033}, "sites": [["Mg", "6c", 0, 0, 0.3757], ["Mn", "9d", 0.5, 0, 0.5], ["Sc", "3a", 0, 0, 0], ["S", "6c", 0, 0, 0.2397], ["S", "18h", 0.1545, 0.8455, 0.0919]]}}, "values": {"formation_energy_eV_per_atom": -1.303, "energy_above_hull_meV_per_atom": 64, "cohesive_energy_eV_per_atom": 4.21, "band_gap_eV": 0.0, "states_at_fermi_level_per_eV_per_atom": 0.19, "unenhanced_sommerfeld_coefficient_mJ_per_K2_per_mol_of_atoms": 0.44, "density_g_per_cm3": 3.06, "volume_Å3_per_atom": 19.94, "magnetic_order": "ferrimagnetic", "kind_of_order_is_decided_in_this_method": true, "net_moment_μB_per_formula_unit": 3.92, "dimensions_of_bonding": 3, "is_polar": false, "nearest_neighbours_Å": {"Mn–S": 2.35, "Mg–S": 2.43, "Sc–S": 2.54}, "neighbours": {"Mg": "4 S (2 at 2.43 and 2 at 2.44 Å) [MgS₄ tetrahedron, angles 106 to 116°]", "Mn1 and Mn2": "6 S at 2.35 to 2.59 Å [MnS₆ octahedron, angles 84 to 96°]", "Sc": "6 S (2 at 2.54 and 4 at 2.57 Å) [ScS₆ octahedron, angles 83 to 97°]", "S1": "3 Mn (1 at 2.35 and 2 at 2.59 Å) and 1 Mg at 2.44 Å", "S2 and S3": "1 Mg at 2.43 to 2.44 Å, 2 Mn at 2.37 to 2.53 Å and 1 Sc at 2.54 to 2.57 Å"}, "shortest_distances_of_other_pairs_Å": {"Mn–Mn": 3.63, "Mn–Sc": 3.63}, "lowest_mixture_of_other_formulas": [{"formula": "MnS2", "space_group": "P-3m1", "share_of_atoms": 0.321, "formation_energy_eV_per_atom": -0.782, "structure_is_by_analogy": true}, {"formula": "MgSc2S4", "space_group": "Fd-3m", "share_of_atoms": 0.25, "formation_energy_eV_per_atom": -2.062, "structure_is_from": "the Materials Project"}, {"formula": "MgS", "space_group": "Fm-3m", "share_of_atoms": 0.214, "formation_energy_eV_per_atom": -1.677, "structure_is_from": "the Materials Project"}, {"formula": "MnS", "space_group": "F-43m", "share_of_atoms": 0.214, "formation_energy_eV_per_atom": -1.12, "structure_is_from": "the Materials Project"}], "energy_above_that_mixture_meV_per_atom": 64}, "notes_on_the_results": {"notes": ["The states at the Fermi level are averaged over about 0.1 eV. Its bands overlap so little that this average may be what gives it most of them, so they and the Sommerfeld coefficient are only rough.", "The crystal's relaxation began in space group R-3m with 14 atoms in the primitive cell, and didn't keep that symmetry.", "Through its 4 S, Mg shares corners with 9 Mn and 3 Sc. Through its 6 S, each Mn shares edges with 4 Mn and 2 Sc, and corners with 6 Mg. Through its 6 S, Sc shares edges with 6 Mn, and corners with 6 Mg.", "The formation energy is relative to hcp Mg, antiferromagnetic δ-Mn (lower in r²SCAN than its usual form), hcp Sc (ferromagnetic in r²SCAN, unlike the real metal; the moments lower that metal by about 40 meV per Sc atom) and orthorhombic S₈.", "The MnS in the mixture lies 45 meV per atom below its usual form, which is in space group Fm-3m (COD 9008675).", "Another structure of this formula, one from the Materials Project in space group R-3m, lies 2 meV per atom above the crystal, which counts as a tie, and has nearly the same volume.", "Against the structure on which the magnetic orders were first compared, the lowest one's relaxation strains the crystal by up to 4.7% and shifts atoms by up to 0.12 Å.", "It has no gap, as the valence and conduction bands overlap, by at least 0.18 eV.", "Its bands, in r²SCAN, touch or overlap only slightly, and that functional can close a real gap."]}, "run_times": {"relaxation_and_ground_state": ["The learned potential PET-OMat, first guess at the structure, which DFT may not use (14 atoms): 11 s on 4 vCPUs (AMD EPYC).", "r²SCAN single point (14 atoms, 50 k-points, spin-polarised): 13 s on 4 vCPUs (AMD EPYC).", "r²SCAN single point, 15 runs (spin-polarised): from 7 s (14 atoms, 196 k-points, light settings) to 48 s (28 atoms, 192 k-points) on 16 vCPUs (AMD EPYC), summing to 6.2 min.", "r²SCAN relaxation, 3 runs (spin-polarised): from 14 s (14 atoms, 5×5×5 k-mesh, 6 steps) to 86 s (28 atoms, 75 k-points, 11 steps) on 16 vCPUs (AMD EPYC), summing to 2.2 min.", "r²SCAN single point with band energies, 3 runs (14 atoms, 320 k-points, spin-polarised): from 26 s (bands at 23 k-points) to 50 s (bands at 239 k-points) on 16 vCPUs (AMD EPYC), summing to 1.7 min.", "Together these used 2.7 vCPU-hours."]}}